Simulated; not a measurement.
{"material": "amorphous Ba₀.₆Ca₀.₄O₁ on GaN", "family": "amorphous insulators on GaN and silicon carbide", "design": {"channel": "GaN", "host": "Ba", "guest": "Ca", "share": 0.4, "nitrogen": 0}, "what": "one periodic stack of amorphous Ba₀.₆Ca₀.₄O₁ and GaN(0001), with two interfaces", "formula": "Ba30Ca20Ga120H18N120O59", "method": "Quenched from the melt with the learned potential PET-MAD, and partly relaxed in r²SCAN with the channel's inner planes held. The barriers use this stack's line-up, HSE06 edges for the channel, and dielectric-dependent PBE0 edges for the vibrating glass. The channel is two mirrored halves, whose backs are capped with hydrogen and face each other across a gap.", "check_against_measurements": {"summary": "Barriers for holes were compared with 18 photoemission values from three groups, mostly of simple oxides on GaN. A change of insulator within one group's values was 0.63 eV off, against 1.03 eV for predicting no change, but among the metal oxides alone it was hardly better than predicting no change. Barriers for electrons failed the same check (1.6 eV off, no better than no change), and oxynitrides, the interface's own dipole and the other properties are unchecked.", "properties": {"barrier for holes": {"bar": "missed, with an error in a change of 0.63 eV, where 0.5 was allowed and predicting no change gives 1.03", "least_change_taken_as_resolved": "0.65 eV"}}, "failed": {"barrier for electrons": "an error in a change of 1.63 eV, against a bar of 0.50 and 1.60 for predicting no change"}}, "known_limit": "Against 12 measured cases on GaN and SiC, ten of this method's conduction edges were within about 0.8 eV, as often high as low. MgO's was about 3 eV too low, and that of an oxide of Al and Ti 1.5 eV too high. So a change in the barrier for electrons between insulators was no better than predicting none.", "caveats": ["By our own rule, a cell is partly crystallised if its cations' strongest Bragg peak is over half a perfect crystal's. Glassy ones have 0.15 to 0.4 of it, and some lie between.", "The hybrid's gaps of these glasses can miss those of real films by about 2 eV either way. Silica's is 9.9 eV against a measured 8.9 (Afanas'ev and Stesmans, 2000), and MgO's barriers on GaN are 2.3 eV for holes and 0.1 for electrons, against a measured 1.2 and 2.8 (Supardan and colleagues, 2019)."], "quench_ps": 13.8, "partly_crystallised": false, "strongest_bragg_peak_of_the_cations": 0.243, "barriers_ev": {"electrons": 1.649, "holes": -0.582}, "r2scan_gap_at_one_k_point_ev": 1.097, "largest_force_left_ev_angstrom": 0.468, "structure_from_learned_potential": {"lattice_angstrom": [[9.567, 5.524, 0.0], [-9.567, 5.524, 0.0], [0.0, 0.0, 53.782]], "sites_fractional": [["Ga", 0.0039, 0.5063, 0.5251], ["Ga", 0.1686, 0.8351, 0.5235], ["Ga", 0.9953, 0.9948, 0.5233], ["Ga", 0.1667, 0.3345, 0.5124], ["Ga", 0.3335, 0.6631, 0.5229], ["Ga", 0.3338, 0.172, 0.5239], ["Ga", 0.508, 0.5019, 0.5241], ["Ga", 0.672, 0.8397, 0.5239], ["Ga", 0.5026, 0.0016, 0.5157], ["Ga", 0.6684, 0.3352, 0.524], ["Ga", 0.8341, 0.6678, 0.5103], ["Ga", 0.8438, 0.1716, 0.5241], ["N", 0.1697, 0.6693, 0.5105], ["N", 0.335, 0.0047, 0.5106], ["N", 0.1635, 0.1632, 0.5098], ["N", 0.34, 0.5, 0.5096], ["N", 0.5004, 0.832, 0.5103], ["N", 0.5019, 0.3337, 0.5104], ["N", 0.6665, 0.6712, 0.5092], ["N", 0.8354, 0.0035, 0.5099], ["N", 0.6731, 0.1692, 0.5109], ["N", 0.8353, 0.4987, 0.5095], ["N", 0.0051, 0.8355, 0.5085], ["N", 0.002, 0.3418, 0.5094], ["Ga", 0.1665, 0.6666, 0.4744], ["Ga", 0.332, 0.0006, 0.4734], ["Ga", 0.1663, 0.1633, 0.4729], ["Ga", 0.3371, 0.5028, 0.4728], ["Ga", 0.5001, 0.8316, 0.4733], ["Ga", 0.5003, 0.3335, 0.4744], ["Ga", 0.6626, 0.6672, 0.4726], ["Ga", 0.8336, 0.0005, 0.4741], ["Ga", 0.6694, 0.1687, 0.4736], ["Ga", 0.8337, 0.4957, 0.4727], ["Ga", 0.0044, 0.8374, 0.4722], ["Ga", 0.9971, 0.3343, 0.4728], ["N", 0.0, 0.5, 0.4615], ["N", 0.1667, 0.8333, 0.4615], ["N", 0.0, 0.0, 0.4615], ["N", 0.1667, 0.3333, 0.4615], ["N", 0.3333, 0.6667, 0.4615], ["N", 0.3333, 0.1667, 0.4615], ["N", 0.5, 0.5, 0.4615], ["N", 0.6667, 0.8333, 0.4615], ["N", 0.5, 0.0, 0.4615], ["N", 0.6667, 0.3333, 0.4615], ["N", 0.8333, 0.6667, 0.4615], ["N", 0.8333, 0.1667, 0.4615], ["Ga", 0.0, 0.5, 0.4251], ["Ga", 0.1667, 0.8333, 0.4251], ["Ga", 0.0, 0.0, 0.4251], ["Ga", 0.1667, 0.3333, 0.4251], ["Ga", 0.3333, 0.6667, 0.4251], ["Ga", 0.3333, 0.1667, 0.4251], ["Ga", 0.5, 0.5, 0.4251], ["Ga", 0.6667, 0.8333, 0.4251], ["Ga", 0.5, 0.0, 0.4251], ["Ga", 0.6667, 0.3333, 0.4251], ["Ga", 0.8333, 0.6667, 0.4251], ["Ga", 0.8333, 0.1667, 0.4251], ["N", 0.1667, 0.6667, 0.4132], ["N", 0.3333, 1.0, 0.4132], ["N", 0.1667, 0.1667, 0.4132], ["N", 0.3333, 0.5, 0.4132], ["N", 0.5, 0.8333, 0.4132], ["N", 0.5, 0.3333, 0.4132], ["N", 0.6667, 0.6667, 0.4132], ["N", 0.8333, 1.0, 0.4132], ["N", 0.6667, 0.1667, 0.4132], ["N", 0.8333, 0.5, 0.4132], ["N", 0.0, 0.8333, 0.4132], ["N", 1.0, 0.3333, 0.4132], ["Ga", 0.1667, 0.6667, 0.3768], ["Ga", 0.3333, 1.0, 0.3768], ["Ga", 0.1667, 0.1667, 0.3768], ["Ga", 0.3333, 0.5, 0.3768], ["Ga", 0.5, 0.8333, 0.3768], ["Ga", 0.5, 0.3333, 0.3768], ["Ga", 0.6667, 0.6667, 0.3768], ["Ga", 0.8333, 1.0, 0.3768], ["Ga", 0.6667, 0.1667, 0.3768], ["Ga", 0.8333, 0.5, 0.3768], ["Ga", 0.0, 0.8333, 0.3768], ["Ga", 1.0, 0.3333, 0.3768], ["N", 0.0, 0.5, 0.3649], ["N", 0.1667, 0.8333, 0.3649], ["N", 0.0, 0.0, 0.3649], ["N", 0.1667, 0.3333, 0.3649], ["N", 0.3333, 0.6667, 0.3649], ["N", 0.3333, 0.1667, 0.3649], ["N", 0.5, 0.5, 0.3649], ["N", 0.6667, 0.8333, 0.3649], ["N", 0.5, 0.0, 0.3649], ["N", 0.6667, 0.3333, 0.3649], ["N", 0.8333, 0.6667, 0.3649], ["N", 0.8333, 0.1667, 0.3649], ["Ga", 0.0, 0.5, 0.3285], ["Ga", 0.1667, 0.8333, 0.3285], ["Ga", 0.0, 0.0, 0.3285], ["Ga", 0.1667, 0.3333, 0.3285], ["Ga", 0.3333, 0.6667, 0.3285], ["Ga", 0.3333, 0.1667, 0.3285], ["Ga", 0.5, 0.5, 0.3285], ["Ga", 0.6667, 0.8333, 0.3285], ["Ga", 0.5, 0.0, 0.3285], ["Ga", 0.6667, 0.3333, 0.3285], ["Ga", 0.8333, 0.6667, 0.3285], ["Ga", 0.8333, 0.1667, 0.3285], ["N", 0.1667, 0.6667, 0.3166], ["N", 0.3333, 1.0, 0.3166], ["N", 0.1667, 0.1667, 0.3166], ["N", 0.3333, 0.5, 0.3166], ["N", 0.5, 0.8333, 0.3166], ["N", 0.5, 0.3333, 0.3166], ["N", 0.6667, 0.6667, 0.3166], ["N", 0.8333, 1.0, 0.3166], ["N", 0.6667, 0.1667, 0.3166], ["N", 0.8333, 0.5, 0.3166], ["N", 0.0, 0.8333, 0.3166], ["N", 1.0, 0.3333, 0.3166], ["H", 0.3333, 1.0, 0.2977], ["H", 0.1667, 0.1667, 0.2977], ["H", 0.3333, 0.5, 0.2977], ["H", 0.5, 0.8333, 0.2977], ["H", 0.6667, 0.6667, 0.2977], ["H", 0.6667, 0.1667, 0.2977], ["H", 0.8333, 0.5, 0.2977], ["H", 0.0, 0.8333, 0.2977], ["H", 1.0, 0.3333, 0.2977], ["Ga", 0.0044, 0.4952, 0.9975], ["Ga", 0.1711, 0.8305, 0.9983], ["Ga", 0.0004, 0.9987, 0.9973], ["Ga", 0.1705, 0.3342, 0.0107], ["Ga", 0.333, 0.6694, 0.9995], ["Ga", 0.3346, 0.168, 0.9976], ["Ga", 0.5006, 0.5054, 0.997], ["Ga", 0.6598, 0.8333, 0.995], ["Ga", 0.5064, 0.0197, 0.0003], ["Ga", 0.6724, 0.3359, 0.0087], ["Ga", 0.8297, 0.6604, 0.9962], ["Ga", 0.8358, 0.1636, 0.0071], ["N", 0.1642, 0.6622, 0.0119], ["N", 0.3324, 0.0041, 0.0118], ["N", 0.1676, 0.1642, 0.0123], ["N", 0.3373, 0.5036, 0.0127], ["N", 0.5006, 0.8428, 0.0106], ["N", 0.503, 0.3362, 0.011], ["N", 0.666, 0.67, 0.01], ["N", 0.8313, 0.9943, 0.0107], ["N", 0.6749, 0.1709, 0.015], ["N", 0.8418, 0.5019, 0.0119], ["N", 0.9993, 0.8301, 0.0096], ["N", 0.0004, 0.3309, 0.014], ["Ga", 0.1669, 0.6669, 0.0477], ["Ga", 0.3324, 0.9996, 0.0478], ["Ga", 0.1664, 0.1616, 0.049], ["Ga", 0.3383, 0.5051, 0.0493], ["Ga", 0.5012, 0.8349, 0.0471], ["Ga", 0.497, 0.3338, 0.0483], ["Ga", 0.6674, 0.6678, 0.0465], ["Ga", 0.8326, 0.9953, 0.0481], ["Ga", 0.6656, 0.1648, 0.051], ["Ga", 0.8379, 0.5044, 0.0486], ["Ga", 0.0001, 0.8319, 0.0466], ["Ga", 0.9986, 0.335, 0.0505], ["N", 0.0, 0.5, 0.0602], ["N", 0.1667, 0.8333, 0.0602], ["N", 0.0, 0.0, 0.0602], ["N", 0.1667, 0.3333, 0.0602], ["N", 0.3333, 0.6667, 0.0602], ["N", 0.3333, 0.1667, 0.0602], ["N", 0.5, 0.5, 0.0602], ["N", 0.6667, 0.8333, 0.0602], ["N", 0.5, 0.0, 0.0602], ["N", 0.6667, 0.3333, 0.0602], ["N", 0.8333, 0.6667, 0.0602], ["N", 0.8333, 0.1667, 0.0602], ["Ga", 0.0, 0.5, 0.0966], ["Ga", 0.1667, 0.8333, 0.0966], ["Ga", 0.0, 0.0, 0.0966], ["Ga", 0.1667, 0.3333, 0.0966], ["Ga", 0.3333, 0.6667, 0.0966], ["Ga", 0.3333, 0.1667, 0.0966], ["Ga", 0.5, 0.5, 0.0966], ["Ga", 0.6667, 0.8333, 0.0966], ["Ga", 0.5, 0.0, 0.0966], ["Ga", 0.6667, 0.3333, 0.0966], ["Ga", 0.8333, 0.6667, 0.0966], ["Ga", 0.8333, 0.1667, 0.0966], ["N", 0.1667, 0.6667, 0.1085], ["N", 0.3333, 1.0, 0.1085], ["N", 0.1667, 0.1667, 0.1085], ["N", 0.3333, 0.5, 0.1085], ["N", 0.5, 0.8333, 0.1085], ["N", 0.5, 0.3333, 0.1085], ["N", 0.6667, 0.6667, 0.1085], ["N", 0.8333, 1.0, 0.1085], ["N", 0.6667, 0.1667, 0.1085], ["N", 0.8333, 0.5, 0.1085], ["N", 0.0, 0.8333, 0.1085], ["N", 1.0, 0.3333, 0.1085], ["Ga", 0.1667, 0.6667, 0.1449], ["Ga", 0.3333, 1.0, 0.1449], ["Ga", 0.1667, 0.1667, 0.1449], ["Ga", 0.3333, 0.5, 0.1449], ["Ga", 0.5, 0.8333, 0.1449], ["Ga", 0.5, 0.3333, 0.1449], ["Ga", 0.6667, 0.6667, 0.1449], ["Ga", 0.8333, 1.0, 0.1449], ["Ga", 0.6667, 0.1667, 0.1449], ["Ga", 0.8333, 0.5, 0.1449], ["Ga", 0.0, 0.8333, 0.1449], ["Ga", 1.0, 0.3333, 0.1449], ["N", 0.0, 0.5, 0.1568], ["N", 0.1667, 0.8333, 0.1568], ["N", 0.0, 0.0, 0.1568], ["N", 0.1667, 0.3333, 0.1568], ["N", 0.3333, 0.6667, 0.1568], ["N", 0.3333, 0.1667, 0.1568], ["N", 0.5, 0.5, 0.1568], ["N", 0.6667, 0.8333, 0.1568], ["N", 0.5, 0.0, 0.1568], ["N", 0.6667, 0.3333, 0.1568], ["N", 0.8333, 0.6667, 0.1568], ["N", 0.8333, 0.1667, 0.1568], ["Ga", 0.0, 0.5, 0.1932], ["Ga", 0.1667, 0.8333, 0.1932], ["Ga", 0.0, 0.0, 0.1932], ["Ga", 0.1667, 0.3333, 0.1932], ["Ga", 0.3333, 0.6667, 0.1932], ["Ga", 0.3333, 0.1667, 0.1932], ["Ga", 0.5, 0.5, 0.1932], ["Ga", 0.6667, 0.8333, 0.1932], ["Ga", 0.5, 0.0, 0.1932], ["Ga", 0.6667, 0.3333, 0.1932], ["Ga", 0.8333, 0.6667, 0.1932], ["Ga", 0.8333, 0.1667, 0.1932], ["N", 0.1667, 0.6667, 0.2051], ["N", 0.3333, 1.0, 0.2051], ["N", 0.1667, 0.1667, 0.2051], ["N", 0.3333, 0.5, 0.2051], ["N", 0.5, 0.8333, 0.2051], ["N", 0.5, 0.3333, 0.2051], ["N", 0.6667, 0.6667, 0.2051], ["N", 0.8333, 1.0, 0.2051], ["N", 0.6667, 0.1667, 0.2051], ["N", 0.8333, 0.5, 0.2051], ["N", 0.0, 0.8333, 0.2051], ["N", 1.0, 0.3333, 0.2051], ["H", 0.3333, 1.0, 0.224], ["H", 0.1667, 0.1667, 0.224], ["H", 0.3333, 0.5, 0.224], ["H", 0.5, 0.8333, 0.224], ["H", 0.6667, 0.6667, 0.224], ["H", 0.6667, 0.1667, 0.224], ["H", 0.8333, 0.5, 0.224], ["H", 0.0, 0.8333, 0.224], ["H", 1.0, 0.3333, 0.224], ["O", 0.685, 0.1746, 0.8046], ["Ca", 0.3607, 0.2022, 0.6355], ["Ba", 0.7975, 0.2951, 0.8472], ["Ba", 0.4664, 0.235, 0.8293], ["Ba", 0.86, 0.6748, 0.5658], ["Ba", 0.796, 0.2557, 0.7588], ["O", 0.3317, 0.1906, 0.9641], ["Ba", 0.3051, 0.7363, 0.6962], ["O", 0.0124, 0.0211, 0.964], ["O", 0.9884, 0.8069, 0.7682], ["O", 0.3427, 0.5518, 0.7169], ["Ba", 0.4954, 0.9919, 0.6256], ["Ca", 0.9941, 0.0222, 0.8422], ["O", 0.3715, 0.8064, 0.9145], ["O", 0.2393, 0.8143, 0.7934], ["O", 0.5909, 0.2826, 0.6177], ["O", 0.8239, 0.8445, 0.7159], ["O", 0.8014, 0.0465, 0.8429], ["O", 0.313, 0.1866, 0.5571], ["O", 0.6416, 0.8398, 0.9614], ["Ba", 0.0802, 0.3469, 0.6888], ["O", 0.3384, 0.6606, 0.9662], ["O", 0.0929, 0.93, 0.9086], ["O", 0.27, 0.2906, 0.6661], ["O", 0.4622, 0.0935, 0.6673], ["O", 0.9985, 0.5238, 0.5586], ["Ca", 0.4997, 0.1027, 0.7081], ["O", 0.7645, 0.9997, 0.7583], ["O", 0.2059, 0.047, 0.8417], ["Ca", 0.5775, 0.97, 0.8316], ["Ba", 0.1987, 0.3335, 0.5733], ["O", 0.6789, 0.3416, 0.5572], ["O", 0.3099, 0.7161, 0.6129], ["Ba", 0.256, 0.9358, 0.8768], ["O", 0.0182, 0.4467, 0.9661], ["O", 0.6738, 0.8494, 0.5571], ["Ba", 0.5488, 0.7522, 0.75], ["O", 0.0462, 0.2138, 0.733], ["O", 0.8964, 0.2002, 0.5562], ["O", 0.0545, 0.8185, 0.6777], ["Ca", 0.1959, 0.6909, 0.577], ["Ca", 0.8529, 0.0206, 0.5799], ["O", 0.7348, 0.2064, 0.711], ["Ba", 0.8969, 0.6224, 0.8095], ["Ca", 0.504, 0.3254, 0.5799], ["Ba", 0.6626, 0.672, 0.8555], ["O", 0.1627, 0.8423, 0.5569], ["O", 0.0045, 0.4763, 0.7744], ["Ca", 0.1513, 0.9662, 0.8005], ["O", 0.468, 0.7585, 0.8546], ["Ca", 0.1587, 0.4632, 0.7439], ["O", 0.5341, 0.5152, 0.5573], ["Ca", 0.9567, 0.164, 0.635], ["O", 0.2436, 0.4857, 0.9206], ["O", 0.7471, 0.5204, 0.6784], ["Ba", 0.745, 0.2944, 0.6656], ["Ca", 0.4522, 0.8878, 0.9526], ["O", 0.8845, 0.6903, 0.6091], ["Ba", 0.2599, 0.5743, 0.8787], ["O", 0.4718, 0.4813, 0.9637], ["Ca", 0.7865, 0.9531, 0.8007], ["Ba", 0.1727, 0.3168, 0.9522], ["O", 0.3256, 0.6325, 0.5559], ["Ba", 0.5126, 0.686, 0.5871], ["Ba", 0.8251, 0.3193, 0.5908], ["Ca", 0.159, 0.0097, 0.5822], ["Ba", 0.1642, 0.0694, 0.6926], ["Ba", 0.1003, 0.7578, 0.6355], ["O", 0.0248, 0.0822, 0.7952], ["O", 0.2628, 0.9957, 0.6169], ["Ba", 0.311, 0.6535, 0.8113], ["O", 0.2896, 0.4814, 0.7775], ["O", 0.5503, 0.8317, 0.7966], ["Ba", 0.8407, 0.8097, 0.9337], ["O", 0.3845, 0.2092, 0.7202], ["O", 0.0063, 0.383, 0.6458], ["Ca", 0.1649, 0.6289, 0.9423], ["O", 0.5298, 0.0889, 0.8609], ["O", 0.92, 0.0919, 0.6759], ["O", 0.7565, 0.0766, 0.6134], ["O", 0.6985, 0.4742, 0.8377], ["Ba", 0.4644, 0.9998, 0.774], ["O", 0.0829, 0.6023, 0.7205], ["O", 0.2062, 0.8284, 0.9651], ["Ba", 0.2987, 0.2705, 0.7585], ["Ba", 0.4842, 0.4534, 0.6946], ["Ca", 0.9505, 0.9728, 0.7531], ["Ba", 0.6629, 0.5298, 0.6329], ["Ba", 0.7973, 0.8242, 0.6696], ["O", 0.6339, 0.7169, 0.9034], ["Ba", 0.5879, 0.3498, 0.9502], ["O", 0.5477, 0.1015, 0.9692], ["O", 0.4003, 0.4083, 0.608], ["Ca", 0.1038, 0.7012, 0.7598], ["Ca", 0.4732, 0.6361, 0.9362], ["Ca", 0.1822, 0.991, 0.9456], ["Ca", 0.9212, 0.6612, 0.7045], ["Ba", 0.3004, 0.509, 0.6381], ["O", 0.5406, 0.6447, 0.6581], ["O", 0.7972, 0.6077, 0.964], ["O", 0.0674, 0.1436, 0.6017], ["O", 0.0756, 0.461, 0.843], ["Ba", 0.0593, 0.3233, 0.8037], ["O", 0.8656, 0.8135, 0.8267], ["O", 0.9765, 0.9522, 0.5558], ["Ba", 0.5988, 0.9257, 0.8901], ["O", 0.3594, 0.1424, 0.7876], ["O", 0.4372, 0.8936, 0.729], ["Ca", 0.8207, 0.0586, 0.7149]]}, "structure_after_r2scan": {"lattice_angstrom": [[9.567, 5.524, 0.0], [-9.567, 5.524, 0.0], [0.0, 0.0, 53.782]], "sites_fractional": [["Ga", 0.0029, 0.5057, 0.5251], ["Ga", 0.169, 0.8352, 0.5236], ["Ga", 0.9932, 0.9921, 0.5236], ["Ga", 0.1662, 0.3336, 0.5136], ["Ga", 0.3329, 0.6622, 0.523], ["Ga", 0.332, 0.1718, 0.524], ["Ga", 0.509, 0.5028, 0.5243], ["Ga", 0.6698, 0.8401, 0.5238], ["Ga", 0.5021, 0.001, 0.5163], ["Ga", 0.6667, 0.3334, 0.5238], ["Ga", 0.8343, 0.6685, 0.5116], ["Ga", 0.8432, 0.1708, 0.5241], ["N", 0.1692, 0.6688, 0.5105], ["N", 0.3353, 0.0054, 0.5106], ["N", 0.1614, 0.1618, 0.5099], ["N", 0.3398, 0.499, 0.5097], ["N", 0.4985, 0.8314, 0.5099], ["N", 0.5008, 0.3334, 0.5104], ["N", 0.6673, 0.6724, 0.5092], ["N", 0.8349, 0.0029, 0.5098], ["N", 0.6725, 0.1682, 0.5107], ["N", 0.8343, 0.4986, 0.5096], ["N", 0.0054, 0.8349, 0.5085], ["N", 0.0022, 0.3418, 0.5094], ["Ga", 0.1665, 0.6667, 0.4746], ["Ga", 0.3321, 0.0008, 0.4737], ["Ga", 0.1659, 0.1634, 0.4733], ["Ga", 0.3367, 0.5023, 0.4732], ["Ga", 0.4998, 0.8316, 0.4735], ["Ga", 0.5, 0.3334, 0.4745], ["Ga", 0.6633, 0.6675, 0.4729], ["Ga", 0.8336, 0.0005, 0.4743], ["Ga", 0.6693, 0.1684, 0.4738], ["Ga", 0.8337, 0.4963, 0.4731], ["Ga", 0.0039, 0.8368, 0.4726], ["Ga", 0.9977, 0.3346, 0.4732], ["N", 0.0, 0.5, 0.4615], ["N", 0.1667, 0.8333, 0.4615], ["N", 0.0, 0.0, 0.4615], ["N", 0.1667, 0.3333, 0.4615], ["N", 0.3333, 0.6667, 0.4615], ["N", 0.3333, 0.1667, 0.4615], ["N", 0.5, 0.5, 0.4615], ["N", 0.6667, 0.8333, 0.4615], ["N", 0.5, 0.0, 0.4615], ["N", 0.6667, 0.3333, 0.4615], ["N", 0.8333, 0.6667, 0.4615], ["N", 0.8333, 0.1667, 0.4615], ["Ga", 0.0, 0.5, 0.4251], ["Ga", 0.1667, 0.8333, 0.4251], ["Ga", 0.0, 0.0, 0.4251], ["Ga", 0.1667, 0.3333, 0.4251], ["Ga", 0.3333, 0.6667, 0.4251], ["Ga", 0.3333, 0.1667, 0.4251], ["Ga", 0.5, 0.5, 0.4251], ["Ga", 0.6667, 0.8333, 0.4251], ["Ga", 0.5, 0.0, 0.4251], ["Ga", 0.6667, 0.3333, 0.4251], ["Ga", 0.8333, 0.6667, 0.4251], ["Ga", 0.8333, 0.1667, 0.4251], ["N", 0.1667, 0.6667, 0.4132], ["N", 0.3333, 1.0, 0.4132], ["N", 0.1667, 0.1667, 0.4132], ["N", 0.3333, 0.5, 0.4132], ["N", 0.5, 0.8333, 0.4132], ["N", 0.5, 0.3333, 0.4132], ["N", 0.6667, 0.6667, 0.4132], ["N", 0.8333, 1.0, 0.4132], ["N", 0.6667, 0.1667, 0.4132], ["N", 0.8333, 0.5, 0.4132], ["N", 0.0, 0.8333, 0.4132], ["N", 1.0, 0.3333, 0.4132], ["Ga", 0.1667, 0.6667, 0.3768], ["Ga", 0.3333, 1.0, 0.3768], ["Ga", 0.1667, 0.1667, 0.3768], ["Ga", 0.3333, 0.5, 0.3768], ["Ga", 0.5, 0.8333, 0.3768], ["Ga", 0.5, 0.3333, 0.3768], ["Ga", 0.6667, 0.6667, 0.3768], ["Ga", 0.8333, 1.0, 0.3768], ["Ga", 0.6667, 0.1667, 0.3768], ["Ga", 0.8333, 0.5, 0.3768], ["Ga", 0.0, 0.8333, 0.3768], ["Ga", 1.0, 0.3333, 0.3768], ["N", 0.0, 0.5, 0.3649], ["N", 0.1667, 0.8333, 0.3649], ["N", 0.0, 0.0, 0.3649], ["N", 0.1667, 0.3333, 0.3649], ["N", 0.3333, 0.6667, 0.3649], ["N", 0.3333, 0.1667, 0.3649], ["N", 0.5, 0.5, 0.3649], ["N", 0.6667, 0.8333, 0.3649], ["N", 0.5, 0.0, 0.3649], ["N", 0.6667, 0.3333, 0.3649], ["N", 0.8333, 0.6667, 0.3649], ["N", 0.8333, 0.1667, 0.3649], ["Ga", 0.0, 0.5, 0.3285], ["Ga", 0.1667, 0.8333, 0.3285], ["Ga", 0.0, 0.0, 0.3285], ["Ga", 0.1667, 0.3333, 0.3285], ["Ga", 0.3333, 0.6667, 0.3285], ["Ga", 0.3333, 0.1667, 0.3285], ["Ga", 0.5, 0.5, 0.3285], ["Ga", 0.6667, 0.8333, 0.3285], ["Ga", 0.5, 0.0, 0.3285], ["Ga", 0.6667, 0.3333, 0.3285], ["Ga", 0.8333, 0.6667, 0.3285], ["Ga", 0.8333, 0.1667, 0.3285], ["N", 0.1667, 0.6667, 0.3166], ["N", 0.3333, 1.0, 0.3166], ["N", 0.1667, 0.1667, 0.3166], ["N", 0.3333, 0.5, 0.3166], ["N", 0.5, 0.8333, 0.3166], ["N", 0.5, 0.3333, 0.3166], ["N", 0.6667, 0.6667, 0.3166], ["N", 0.8333, 1.0, 0.3166], ["N", 0.6667, 0.1667, 0.3166], ["N", 0.8333, 0.5, 0.3166], ["N", 0.0, 0.8333, 0.3166], ["N", 1.0, 0.3333, 0.3166], ["H", 0.3333, 1.0, 0.2977], ["H", 0.1667, 0.1667, 0.2977], ["H", 0.3333, 0.5, 0.2977], ["H", 0.5, 0.8333, 0.2977], ["H", 0.6667, 0.6667, 0.2977], ["H", 0.6667, 0.1667, 0.2977], ["H", 0.8333, 0.5, 0.2977], ["H", 0.0, 0.8333, 0.2977], ["H", 1.0, 0.3333, 0.2977], ["Ga", 0.0011, 0.4951, 0.9976], ["Ga", 0.1684, 0.8296, 0.9987], ["Ga", 0.9967, 0.9965, 0.9974], ["Ga", 0.1698, 0.3333, 0.0103], ["Ga", 0.3296, 0.6675, 0.9995], ["Ga", 0.3319, 0.1659, 0.9972], ["Ga", 0.4986, 0.5044, 0.9967], ["Ga", 0.6561, 0.8325, 0.9951], ["Ga", 0.5042, 0.0187, 0.0002], ["Ga", 0.6702, 0.3346, 0.0068], ["Ga", 0.8257, 0.6576, 0.9964], ["Ga", 0.8342, 0.1641, 0.006], ["N", 0.1617, 0.6614, 0.0121], ["N", 0.3306, 0.0032, 0.012], ["N", 0.1654, 0.1628, 0.0123], ["N", 0.3359, 0.503, 0.0128], ["N", 0.4974, 0.8417, 0.0108], ["N", 0.5008, 0.3348, 0.0108], ["N", 0.6633, 0.6693, 0.0101], ["N", 0.8287, 0.9944, 0.0108], ["N", 0.6736, 0.1709, 0.0147], ["N", 0.8387, 0.5001, 0.0121], ["N", 0.9963, 0.8285, 0.0098], ["N", 0.9997, 0.3305, 0.0137], ["Ga", 0.1664, 0.6667, 0.0477], ["Ga", 0.3321, 0.9996, 0.0477], ["Ga", 0.1663, 0.1615, 0.0487], ["Ga", 0.338, 0.5049, 0.049], ["Ga", 0.5006, 0.8348, 0.0469], ["Ga", 0.4974, 0.3337, 0.0479], ["Ga", 0.6668, 0.6678, 0.0464], ["Ga", 0.8322, 0.9957, 0.0478], ["Ga", 0.6658, 0.1654, 0.0504], ["Ga", 0.8367, 0.5034, 0.0483], ["Ga", 0.9993, 0.8314, 0.0465], ["Ga", 0.9984, 0.3348, 0.05], ["N", 0.0, 0.5, 0.0602], ["N", 0.1667, 0.8333, 0.0602], ["N", 0.0, 0.0, 0.0602], ["N", 0.1667, 0.3333, 0.0602], ["N", 0.3333, 0.6667, 0.0602], ["N", 0.3333, 0.1667, 0.0602], ["N", 0.5, 0.5, 0.0602], ["N", 0.6667, 0.8333, 0.0602], ["N", 0.5, 0.0, 0.0602], ["N", 0.6667, 0.3333, 0.0602], ["N", 0.8333, 0.6667, 0.0602], ["N", 0.8333, 0.1667, 0.0602], ["Ga", 0.0, 0.5, 0.0966], ["Ga", 0.1667, 0.8333, 0.0966], ["Ga", 0.0, 0.0, 0.0966], ["Ga", 0.1667, 0.3333, 0.0966], ["Ga", 0.3333, 0.6667, 0.0966], ["Ga", 0.3333, 0.1667, 0.0966], ["Ga", 0.5, 0.5, 0.0966], ["Ga", 0.6667, 0.8333, 0.0966], ["Ga", 0.5, 0.0, 0.0966], ["Ga", 0.6667, 0.3333, 0.0966], ["Ga", 0.8333, 0.6667, 0.0966], ["Ga", 0.8333, 0.1667, 0.0966], ["N", 0.1667, 0.6667, 0.1085], ["N", 0.3333, 1.0, 0.1085], ["N", 0.1667, 0.1667, 0.1085], ["N", 0.3333, 0.5, 0.1085], ["N", 0.5, 0.8333, 0.1085], ["N", 0.5, 0.3333, 0.1085], ["N", 0.6667, 0.6667, 0.1085], ["N", 0.8333, 1.0, 0.1085], ["N", 0.6667, 0.1667, 0.1085], ["N", 0.8333, 0.5, 0.1085], ["N", 0.0, 0.8333, 0.1085], ["N", 1.0, 0.3333, 0.1085], ["Ga", 0.1667, 0.6667, 0.1449], ["Ga", 0.3333, 1.0, 0.1449], ["Ga", 0.1667, 0.1667, 0.1449], ["Ga", 0.3333, 0.5, 0.1449], ["Ga", 0.5, 0.8333, 0.1449], ["Ga", 0.5, 0.3333, 0.1449], ["Ga", 0.6667, 0.6667, 0.1449], ["Ga", 0.8333, 1.0, 0.1449], ["Ga", 0.6667, 0.1667, 0.1449], ["Ga", 0.8333, 0.5, 0.1449], ["Ga", 0.0, 0.8333, 0.1449], ["Ga", 1.0, 0.3333, 0.1449], ["N", 0.0, 0.5, 0.1568], ["N", 0.1667, 0.8333, 0.1568], ["N", 0.0, 0.0, 0.1568], ["N", 0.1667, 0.3333, 0.1568], ["N", 0.3333, 0.6667, 0.1568], ["N", 0.3333, 0.1667, 0.1568], ["N", 0.5, 0.5, 0.1568], ["N", 0.6667, 0.8333, 0.1568], ["N", 0.5, 0.0, 0.1568], ["N", 0.6667, 0.3333, 0.1568], ["N", 0.8333, 0.6667, 0.1568], ["N", 0.8333, 0.1667, 0.1568], ["Ga", 0.0, 0.5, 0.1932], ["Ga", 0.1667, 0.8333, 0.1932], ["Ga", 0.0, 0.0, 0.1932], ["Ga", 0.1667, 0.3333, 0.1932], ["Ga", 0.3333, 0.6667, 0.1932], ["Ga", 0.3333, 0.1667, 0.1932], ["Ga", 0.5, 0.5, 0.1932], ["Ga", 0.6667, 0.8333, 0.1932], ["Ga", 0.5, 0.0, 0.1932], ["Ga", 0.6667, 0.3333, 0.1932], ["Ga", 0.8333, 0.6667, 0.1932], ["Ga", 0.8333, 0.1667, 0.1932], ["N", 0.1667, 0.6667, 0.2051], ["N", 0.3333, 1.0, 0.2051], ["N", 0.1667, 0.1667, 0.2051], ["N", 0.3333, 0.5, 0.2051], ["N", 0.5, 0.8333, 0.2051], ["N", 0.5, 0.3333, 0.2051], ["N", 0.6667, 0.6667, 0.2051], ["N", 0.8333, 1.0, 0.2051], ["N", 0.6667, 0.1667, 0.2051], ["N", 0.8333, 0.5, 0.2051], ["N", 0.0, 0.8333, 0.2051], ["N", 1.0, 0.3333, 0.2051], ["H", 0.3333, 1.0, 0.224], ["H", 0.1667, 0.1667, 0.224], ["H", 0.3333, 0.5, 0.224], ["H", 0.5, 0.8333, 0.224], ["H", 0.6667, 0.6667, 0.224], ["H", 0.6667, 0.1667, 0.224], ["H", 0.8333, 0.5, 0.224], ["H", 0.0, 0.8333, 0.224], ["H", 1.0, 0.3333, 0.224], ["O", 0.6137, 0.145, 0.8057], ["Ca", 0.3618, 0.1948, 0.6362], ["Ba", 0.7612, 0.2634, 0.8482], ["Ba", 0.428, 0.2036, 0.8291], ["Ba", 0.8504, 0.6636, 0.567], ["Ba", 0.7695, 0.1913, 0.7639], ["O", 0.3227, 0.1842, 0.964], ["Ba", 0.2759, 0.721, 0.6986], ["O", 0.0031, 0.0152, 0.9642], ["O", 0.9162, 0.7656, 0.7755], ["O", 0.307, 0.5131, 0.7159], ["Ba", 0.4956, 0.9942, 0.6261], ["Ca", 0.9372, 0.9924, 0.8449], ["O", 0.3468, 0.787, 0.9166], ["O", 0.1842, 0.7884, 0.7951], ["O", 0.5831, 0.2727, 0.6144], ["O", 0.895, 0.8552, 0.7119], ["O", 0.7513, 0.021, 0.85], ["O", 0.3059, 0.1887, 0.5569], ["O", 0.6317, 0.8376, 0.9619], ["Ba", 0.0865, 0.3235, 0.6899], ["O", 0.3261, 0.6553, 0.9664], ["O", 0.0637, 0.8997, 0.9105], ["O", 0.271, 0.2824, 0.6657], ["O", 0.4812, 0.1192, 0.6662], ["O", 0.9965, 0.5252, 0.5585], ["Ca", 0.5001, 0.0943, 0.7081], ["O", 0.7428, 0.9374, 0.755], ["O", 0.1572, 0.0265, 0.8437], ["Ca", 0.5464, 0.9479, 0.8307], ["Ba", 0.1912, 0.3362, 0.5751], ["O", 0.6736, 0.3349, 0.5568], ["O", 0.3078, 0.7086, 0.6125], ["Ba", 0.2181, 0.9105, 0.8758], ["O", 0.0059, 0.4437, 0.9662], ["O", 0.6628, 0.8559, 0.5566], ["Ba", 0.4964, 0.7217, 0.7513], ["O", 0.0292, 0.1952, 0.735], ["O", 0.898, 0.2003, 0.556], ["O", 0.1013, 0.7965, 0.6787], ["Ca", 0.1969, 0.6909, 0.5768], ["Ca", 0.847, 0.017, 0.5794], ["O", 0.7329, 0.1884, 0.7132], ["Ba", 0.8566, 0.5868, 0.8155], ["Ca", 0.4988, 0.3259, 0.5793], ["Ba", 0.613, 0.6322, 0.8586], ["O", 0.1694, 0.8466, 0.5569], ["O", 0.9668, 0.4303, 0.7776], ["Ca", 0.0955, 0.9408, 0.8038], ["O", 0.4264, 0.7279, 0.8544], ["Ca", 0.1214, 0.4447, 0.7456], ["O", 0.548, 0.5236, 0.5569], ["Ca", 0.9509, 0.1575, 0.6348], ["O", 0.2235, 0.4699, 0.9209], ["O", 0.7532, 0.5266, 0.6783], ["Ba", 0.7589, 0.2973, 0.6697], ["Ca", 0.4427, 0.8836, 0.9526], ["O", 0.8697, 0.6796, 0.6099], ["Ba", 0.217, 0.5547, 0.8789], ["O", 0.462, 0.4775, 0.9639], ["Ca", 0.7486, 0.8763, 0.7977], ["Ba", 0.1561, 0.3115, 0.953], ["O", 0.3235, 0.6284, 0.5558], ["Ba", 0.5124, 0.6853, 0.5881], ["Ba", 0.8162, 0.3123, 0.5914], ["Ca", 0.1541, 0.0077, 0.5826], ["Ba", 0.1617, 0.0428, 0.6916], ["Ba", 0.098, 0.7395, 0.6347], ["O", 0.9616, 0.0531, 0.8017], ["O", 0.2527, 0.9859, 0.6176], ["Ba", 0.2771, 0.6406, 0.8119], ["O", 0.276, 0.4826, 0.7765], ["O", 0.5153, 0.8188, 0.7958], ["Ba", 0.8223, 0.7977, 0.9337], ["O", 0.3767, 0.1942, 0.7195], ["O", 0.007, 0.3766, 0.6462], ["Ca", 0.1535, 0.6291, 0.9421], ["O", 0.4816, 0.055, 0.8616], ["O", 0.9065, 0.073, 0.6745], ["O", 0.7512, 0.0715, 0.6126], ["O", 0.6518, 0.4368, 0.8416], ["Ba", 0.4025, 0.9793, 0.774], ["O", 0.0664, 0.601, 0.7264], ["O", 0.2002, 0.8277, 0.9656], ["Ba", 0.2878, 0.2735, 0.7555], ["Ba", 0.4778, 0.4386, 0.6948], ["Ca", 0.9398, 0.9406, 0.7516], ["Ba", 0.6545, 0.5108, 0.6339], ["Ba", 0.7969, 0.8107, 0.6673], ["O", 0.6119, 0.6976, 0.9048], ["Ba", 0.5735, 0.3456, 0.9484], ["O", 0.5437, 0.1013, 0.9693], ["O", 0.3964, 0.4109, 0.6074], ["Ca", 0.0323, 0.6552, 0.7653], ["Ca", 0.4515, 0.6256, 0.9355], ["Ca", 0.1692, 0.9832, 0.9453], ["Ca", 0.9284, 0.6647, 0.7046], ["Ba", 0.2989, 0.5069, 0.6399], ["O", 0.5447, 0.6393, 0.6584], ["O", 0.7837, 0.5949, 0.9649], ["O", 0.0588, 0.1366, 0.6007], ["O", 0.0383, 0.4335, 0.8444], ["Ba", 0.0634, 0.305, 0.8066], ["O", 0.8173, 0.7759, 0.8307], ["O", 0.9668, 0.9399, 0.5556], ["Ba", 0.5688, 0.9055, 0.8885], ["O", 0.2869, 0.1153, 0.7867], ["O", 0.426, 0.8893, 0.7291], ["Ca", 0.8191, 0.0401, 0.7146]]}, "definitions": "The barrier for holes is the channel's valence edge less the insulator's, and that for electrons is the insulator's conduction edge less the channel's. By our own rule, the glass's valence edge passes over one filled level for every 20 anions, which in oxides usually puts it 0.2 to 0.7 eV under the highest, and with nitrogen can put it further. Its conduction edge passes over up to as many empty levels that are spread over fewer than ten atoms.", "run_times": ["r²SCAN and HSE06 on the channel's crystal (4 atoms): 11 s on 16 vCPUs (Intel Xeon).", "melt, quench and vibrations of the glass with PET-MAD, 6 runs (96 atoms): 1,419 to 2,198 s each on 4 vCPUs (AMD EPYC).", "r²SCAN relaxation of the glass in the DFT code, 6 runs (96 atoms): 370 to 1,364 s each on 16 vCPUs (Intel Xeon).", "levels of the glass in the DFT code, once with HSE06 and twice with dielectric-dependent PBE0, 6 runs (96 atoms): 378 to 647 s each on 16 vCPUs (Intel Xeon).", "melt and quench of the insulator on the channel with PET-MAD, 10 runs (277 atoms): 812 to 1,783 s each on 16 vCPUs (AMD EPYC).", "r²SCAN relaxation of the stack in the DFT code, 10 runs (367 atoms): 680 to 2,554 s each on 16 vCPUs (Intel Xeon)."]}